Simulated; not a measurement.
{"formula": "NbCo4Zn", "space_group": "F-43m", "property": "orbital make-up of the electronic states", "method": {"name": "r²SCAN, with Löwdin's projections of the states", "program": "our DFT code", "known_error": "In our tests on 61 crystals, our DFT code and VASP agreed within 0.05 eV on a centre and 1 point on a share nine times in ten, but another choice of orbitals often changes a share by 10 to 60% of itself, and typically moves a centre by 0.1 eV, or by 0.3 for an early metal's d and 0.7 for a metal's p."}, "notes": ["Our DFT code projects the states on free atoms' orbitals, made orthogonal by Löwdin's method, and our own script averages over energy, so counts and shares are approximate.", "A shell's centre is the mean energy of the middle 80% of its filled states, over all its element's atoms, and its marks are the means around their 10% and 90% points. Its count includes its share of the bonds, so a formally empty shell has one too.", "In our tests against measurement (in arXiv:1505.05245 and arXiv:2007.11150), r²SCAN put the d states of Zn and Cd 1.6 to 3.2 eV too high.", "Energies are from the Fermi level, and states are counted down to −12 eV, or −17 for Nb 4d and Zn 3d. A shell may have gaps between its marks, so its centre is a mean and needn't be a level. Weight in a distant band can pull a mark far out, and the centre too.", "Densities of states are of both spins, and are converged to about 5%, except beside narrow peaks and in dips. Those at the Fermi level are averaged over about 0.1 eV, so beside a steep edge they take in its tail.", "The rest of the states lies in shells that aren't named, such as most elements' outer s, or in no orbital, as between the atoms. Most metals' empty p shells aren't projected on, so their neighbours' counts and shares take in part of that weight.", "The remaining notes are on the crystal's structure and ground state.", "r²SCAN puts the magnetic metals Cr, Fe and Co too low in energy beside many of their compounds, so one that has been made can seem unstable, most of all where that element is among its competing phases.", "r²SCAN can give a metal moments that are too large, or that the real one lacks, and can choose the wrong order."], "values": {"filled_shells": {"Nb 4d": {"electrons_per_atom": 4.5, "centre_eV": -3.0, "lower_mark_eV": -5.7, "upper_mark_eV": -0.8}, "Co 3d": {"electrons_per_atom": 7.8, "centre_eV": -2.83, "lower_mark_eV": -4.7, "upper_mark_eV": -0.9}, "Zn 3d": {"electrons_per_atom": 9.9, "centre_eV": -7.54, "lower_mark_eV": -7.7, "upper_mark_eV": -7.1}}, "states_at_the_fermi_level_per_eV_per_atom": 1.14, "mean_states_per_eV_per_atom_in_ranges_from_the_fermi_level": {"−1.5 to 0 eV": 0.81, "−0.3 to 0 eV": 1.02, "0 to 0.3 eV": 1.1, "0 to 1.5 eV": 1.04}, "shares_at_the_fermi_level_percent": {"Co 3d": 75, "Nb 4d": 14, "the rest": 11}, "states_at_the_fermi_level_per_eV_per_atom_of_its_element": {"Nb 4d": 0.96, "Co 3d": 1.28, "Zn 3d": 0.016}}, "structure": {"cell": {"a": 6.67}, "sites": [["Nb", "4a", 0, 0, 0], ["Co", "16e", 0.6252, 0.6252, 0.6252], ["Zn", "4c", 0.25, 0.25, 0.25]], "relaxed_in": "r²SCAN", "starting_structure": "a calculated one from the Alexandria database"}, "ground_state": {"method": "r²SCAN", "program": "our DFT code", "energy_above_hull_meV_per_atom": 94, "magnetic_order": "ferrimagnetic"}, "notes_on_the_results": {"notes": ["Within 1.5 eV of the Fermi level the density of states, per eV and atom and averaged over about 0.1 eV, is highest (1.41) at −1.30 eV. It stays above half of that from −1.48 to −1.12 eV. Within 1.5 eV of the Fermi level it is lowest (0.51) at −1.00 eV."]}, "run_times": {"this_property": ["Our DFT code, r²SCAN single point with density of states (6 atoms, 9×9×9 k-mesh, 17×17×17 k-mesh for the density of states, spin-polarised): 80 s on 4 vCPUs (AMD EPYC)."]}}